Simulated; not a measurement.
{"formula": "TiFe", "space_group": "Pm-3m", "property": "sound speeds, the Debye temperature, and rough estimates of the thermal conductivity", "method": {"name": "Christoffel's equation for sound, starting from the crystal as relaxed in BEEF-vdW", "program": "VASP 6.6.1", "run_in": "BEEF-vdW", "by_quantity": ["Debye temperature, longitudinal speed of sound, transverse speed of sound: BEEF-vdW, from the elastic constants"], "in_general": "The elastic constants, from strained cells in the ground state's own method, give the speeds and the Debye temperature. Cahill's model gives the conductivity of a glass, and Slack's formula a rough one for the crystal, with no scattering calculated and the anharmonicity guessed from Poisson's ratio. In our test on 51 measured crystals, with r²SCAN's elastic constants, Slack's was typically off by a factor of 2.6, either way. The ground state's own program gives the stresses. Our own scripts fit the elastic constants to them, and apply the published formulas."}, "values": {"longitudinal_sound_speed_of_a_polycrystal_in_km/s": 6.98, "shear_sound_speed_of_a_polycrystal_in_km/s": 3.88, "Debye_mean_of_the_sound_speeds_in_km/s": 4.29, "highest_sound_speed_in_any_direction_in_km/s": 7.57, "lowest_sound_speed_in_any_direction_in_km/s": 3.44, "acoustic_impedance_of_a_polycrystal_in_MRayl": 46.4, "Debye_temperature_from_the_elastic_constants_in_K": 544, "least_lattice_thermal_conductivity_at_300_K_by_Cahill's_model_in_W/(m_K)": 1.21, "lattice_thermal_conductivity_at_300_K_by_Slack's_formula_in_W/(m_K)": null}, "structure": {"cell": {"a": 2.959}, "sites": [["Ti", "1a", 0, 0, 0], ["Fe", "1b", 0.5, 0.5, 0.5]], "relaxed_in": "BEEF-vdW", "starting_structure": "a measured one from the Crystallography Open Database"}, "notes_on_the_results": {"notes": ["Sound, from the elastic constants by VASP's BEEF-vdW: in a polycrystal 6.98 km/s lengthwise and 3.88 in shear, from a bulk modulus of 190 GPa, a shear modulus of 100 GPa and a density of 6.65 g/cm³. Its acoustic impedance is 46.4 MRayl.", "The three waves' speeds in km/s are 7.57, 3.44 and 3.44 along a. Over all directions they range from 3.44 to 7.57.", "Debye temperature: 544 K, from a mean speed of 4.29 km/s, which is over the single crystal's directions and weights the slowest waves most.", "Cahill's model gives 1.21 W/(m K) at 300 K for the conductivity that its lattice would have as a glass, which is roughly the least that it could have.", "In BEEF-vdW it is a metal, whose electrons carry and scatter heat, so Slack's estimate is left out."]}, "run_times": {"this_calculation": ["The learned potential PET-OMat, finite-difference Hessian to precondition DFT's relaxation, 2 runs (2 atoms): 1 s each on 4 vCPUs (Intel Xeon).", "VASP, BEEF-vdW relaxation in a fixed cell for the elastic constants, 2 runs (2 atoms, 28×28×28 k-mesh, 1 step): 3.7 to 4.4 min each on 16 vCPUs (Intel Xeon).", "Together these used 2.2 vCPU-hours."]}}